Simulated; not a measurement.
{"formula": "SrP2", "space_group": "P2_1/c", "property": "effective masses", "method": {"name": "r²SCAN without spin–orbit coupling or phonons, as the bare bands' conductivity masses, averaged over each edge's carriers at 300 K", "program": "The DFT code and BoltzTraP2 26.3.1", "known_error": "In our tests against HSE06 with spin–orbit coupling, r²SCAN's mean masses were 8% off for the electrons of 12 semiconductors and 13% off for the holes of nine, which were mostly too light."}, "notes": ["A carrier's mass is the harmonic mean over directions.", "The distance to the next band is the least at one k-point, among the states within 0.1 eV of the edge.", "Coordinates of k are in the reciprocal axes of the conventional cell."], "structure": {"cell": {"a": 6.153, "b": 11.945, "c": 7.502, "beta": 126.83}, "sites": [["Sr", "2a", 0, 0, 0], ["Sr", "4e", 0.2907, 0.1667, 0.687], ["P", "4e", 0.1607, 0.6932, 0.3324], ["P", "4e", 0.2915, 0.6318, 0.9346], ["P", "4e", 0.4307, 0.6017, 0.2829]], "relaxed_in": "r²SCAN", "starting_structure": "a calculated one from the Materials Project"}, "values": {"electron_mass_mₑ": 0.56, "electron_masses_by_direction_mₑ": {"along c": 0.3, "normal to the bc plane": 0.93, "along b": 1.0}, "electron_density_of_states_mass_mₑ": 0.65, "effective_density_of_conduction_states_at_300_K_per_cm3": 1.3e+19, "conduction_bottom_at": "Γ", "distance_to_the_next_conduction_band_eV": 0.19, "hole_mass_mₑ": 0.89, "hole_masses_by_direction_mₑ": {"at 7° from the normal to the ab plane": 0.55, "along b": 0.87, "at 7° from a": 2.5}, "hole_density_of_states_mass_mₑ": 1.4, "effective_density_of_valence_states_at_300_K_per_cm3": 4.3e+19, "valence_top_at": "near k = (0.31, 0, 0.15)", "distance_to_the_next_valence_band_eV": 0.21}, "ground_state": {"method": "r²SCAN", "program": "dft", "energy_above_hull_meV_per_atom": 0, "magnetic_order": "none"}, "notes_on_the_results": {"notes": ["The remaining notes are on the crystal's structure and ground state.", "At its size, the gap in r²SCAN is typically 20 to 40% too narrow, by our tests, and can be under half the real one."]}, "run_times": {"this_property": ["r²SCAN single point with band energies, 5 runs (18 atoms, 20 k-points): from 16 s (bands at 50 k-points) to 65 s (bands at 320 k-points) on 16 vCPUs (AMD EPYC), summing to 4.0 min.", "r²SCAN single point with band energies, 2 runs (18 atoms, 20 k-points): 9 s (bands at 12 k-points) and 13 s (bands at 1 k-point) on 4 vCPUs.", "BoltzTraP2, band interpolation and Boltzmann transport (18 atoms, 6 bands, 555 irreducible k-points): 18 s on 4 vCPUs (Intel Xeon).", "Together these used 67 vCPU-minutes."]}}